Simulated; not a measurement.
{"formula": "CeS2Br2", "space_group": "C2/m", "property": "spin–orbit splittings at the band edges", "method": {"name": "r²SCAN with spin–orbit coupling", "program": "dft", "known_error": "In our tests on 11 semiconductors with no atom heavier than tellurium, r²SCAN's split-off energies were typically 5% under the measured ones (in Carrier and Wei, arXiv:cond-mat/0403409), while its gaps are usually too narrow, and its spin splittings have had only one test against measurement (Sakano et al., arXiv:1205.3005)."}, "notes": ["The bands, and so the gap, were made self-consistent with spin–orbit coupling, with no atom moved.", "The crystal has an inversion, which with time reversal keeps every level twofold, so no band's spins are split.", "Coordinates of k are in the reciprocal axes of the conventional cell.", "The remaining notes are on the crystal's structure and ground state.", "r²SCAN leaves the 4f electron of trivalent Ce at the Fermi level, which can make an insulator a metal. A partly filled 4f shell has several states in r²SCAN, and a calculation can end in one that is up to 0.1 eV per atom above the lowest."], "caution": "The crystal's structure or ground state is in some doubt; see the notes after the results.", "values": {"r²SCAN_gap_without_the_coupling_eV": 0.76, "r²SCAN_gap_with_the_coupling_eV": 0.68, "valence_top_at": "zone-boundary point k = (0.5, 0.5, −0.5)", "conduction_bottom_at": "zone-boundary point k = (0, 1, 0.5)", "valence_spin_splitting_meV": 0, "valence_spin_splitting_coefficient_α_eV_Å": 0, "conduction_spin_splitting_meV": 0, "conduction_spin_splitting_coefficient_α_eV_Å": 0}, "structure": {"cell": {"a": 7.107, "b": 12.938, "c": 7.022, "beta": 112.02}, "sites": [["Ce", "4g", 0, 0.1474, 0], ["S", "4i", 0.1348, 0, 0.313], ["S", "4i", 0.3085, 0, 0.1382], ["Br", "8j", 0.2647, 0.3033, 0.2532]], "relaxed_in": "r²SCAN+rVV10", "starting_structure": "a calculated one from the Alexandria database"}, "ground_state": {"method": "r²SCAN+rVV10", "program": "dft", "energy_above_hull_meV_per_atom": 51, "magnetic_order": "none"}, "notes_on_the_results": {"notes": ["Without the coupling, neither edge is a threefold level that lies clear of the other bands, so no split-off energy is given.", "The remaining notes are on the crystal's structure and ground state.", "The crystal's relaxation moved far from the starting structure.", "At its size, the gap in r²SCAN+rVV10 is typically 20 to 40% too narrow, by our tests, and can be under half the real one.", "Its Ce comes out tetravalent, with no moment, which is doubtful in a compound without N, O, F or Cl: in our tests Ce was trivalent in all 30 such compounds that had a gap and a measured structure, though most of their formulas ask for that. So the real crystal, if it exists, may have moments on Ce, and then a narrower gap or none, whatever the method's usual error."]}, "run_times": {"this_property": ["r²SCAN single point, 2 runs (10 atoms): 6 s (36 k-points) and 10 s (135 k-points) on 4 vCPUs (AMD EPYC).", "r²SCAN single point with band energies (10 atoms, 80 k-points, bands at 131 k-points): 9 s on 16 vCPUs (AMD EPYC).", "r²SCAN single point with band energies (10 atoms, 80 k-points, bands at 33 k-points): 19 s on 4 vCPUs (Intel Xeon).", "r²SCAN+SOC single point with band energies (10 atoms, 60 k-points, with a search for the band edges over many further k-points): 11 s on 16 vCPUs (AMD EPYC).", "Together these used 7.7 vCPU-minutes."]}}